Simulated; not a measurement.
{"formula": "CaTi2O5", "space_group": "Pbam", "property": "dielectric response", "method": {"name": "r²SCAN perturbation theory, at 0 K", "program": "dft", "known_error": "In our tests against measurements, in r²SCAN, electronic permittivities under 5, in transition metals' compounds, were typically 10% off (4 crystals), and static ones from 20 to 40 were 16% off (20, mostly measured at room temperature)."}, "notes": ["The indices and the reflectance, at normal incidence, hold well below the gap and above the vibrations, and the polarisability is by Clausius and Mossotti's relation. A single permittivity is a mean over directions, and the single index and the reflectance follow from the mean electronic permittivity. The principal indices are listed lowest first, and the birefringence is their spread.", "Tensors have x along a and y in the plane of a and b, and a Born tensor is that of the atom at its site's listed position, with a row for each direction of the field. An element's sites are numbered in the structure's order.", "The listed frequencies are harmonic, at Γ and transverse, with each degenerate set given once. Stability away from Γ wasn't calculated.", "The remaining notes are on the crystal's structure and ground state.", "In a wide-gap oxide of Ti, V, Nb, Ta, Mo or W, the gap in r²SCAN is typically 0 to 15% below the measured edge of absorption, by our tests."], "caution": "Some of these results are doubtful; see the notes after them.", "structure": {"cell": {"a": 7.559, "b": 8.531, "c": 5.854}, "sites": [["Ca", "4g", 0.1362, 0.3353, 0], ["Ti", "4e", 0, 0, 0.2407], ["Ti", "4h", 0.1152, 0.6424, 0.5], ["O", "4f", 0, 0.5, 0.2871], ["O", "4g", 0.1566, 0.0564, 0], ["O", "4h", 0.1585, 0.0742, 0.5], ["O", "8i", 0.1046, 0.7946, 0.2606]], "relaxed_in": "r²SCAN", "starting_structure": "a guess, made by putting other elements into another crystal's structure, and relaxing or resizing it with learned potentials"}, "values": {"static_permittivity": 28.4, "electronic_permittivity": 4.86, "ionic_permittivity": 23.6, "refractive_index": 2.21, "principal_refractive_indices": [2.072, 2.195, 2.34], "birefringence": 0.268, "reflectance_below_the_gap": 0.141, "electronic_polarisability_Å3_per_formula_unit": 12.7, "static_permittivity_tensor": [[15.4, 0, 0], [0, 44.1, 0], [0, 0, 25.8]], "electronic_permittivity_tensor": [[4.29, 0, 0], [0, 5.48, 0], [0, 0, 4.82]], "born_charges_e": [{"site": "Ca", "mean": 2.52, "tensor": [[2.54, 0.32, 0], [0.08, 2.36, 0], [0, 0, 2.67]]}, {"site": "Ti1", "mean": 5.58, "tensor": [[4.28, -0.31, 0], [-1.0, 6.24, 0], [0, 0, 6.22]]}, {"site": "Ti2", "mean": 5.01, "tensor": [[4.29, -0.26, 0], [0.31, 6.42, 0], [0, 0, 4.31]]}, {"site": "O1", "mean": -2.42, "tensor": [[-1.73, -0.69, 0], [-1.16, -3.13, 0], [0, 0, -2.4]]}, {"site": "O2", "mean": -2.47, "tensor": [[-1.97, -0.24, 0], [-0.1, -1.8, 0], [0, 0, -3.63]]}, {"site": "O3", "mean": -2.79, "tensor": [[-4.2, -1.32, 0], [-1.25, -1.68, 0], [0, 0, -2.5]]}, {"site": "O4", "mean": -2.71, "tensor": [[-1.6, 0.69, -0.14], [0.84, -4.2, 1.28], [-0.21, 1.26, -2.33]]}], "infrared_active_frequencies_cm-1": [96, 114, 154, 162, 171, 184, 188, 212, 220, 222, 241, 260, 281, 292, 314, 330, 332, 340, 369, 378, 378, 400, 428, 431, 436, 479, 536, 541, 543, 584, 591, 655, 672, 706, 766, 782], "permittivity_that_each_adds": [0.0, 0.48, 0.21, 0.12, 3.12, 0.26, 1.37, 0.08, 3.88, 0.24, 3.62, 0.01, 0.0, 3.22, 0.08, 0.04, 1.45, 1.88, 0.07, 0.31, 0.28, 0.0, 0.02, 0.21, 0.0, 1.14, 0.0, 0.01, 0.93, 0.2, 0.03, 0.24, 0.05, 0.02, 0.0, 0.02], "other_optical_frequencies_cm-1": [102, 117, 120, 132, 134, 156, 160, 164, 166, 175, 184, 193, 203, 210, 211, 230, 237, 240, 243, 256, 282, 284, 284, 287, 293, 323, 324, 374, 387, 390, 404, 408, 417, 425, 446, 449, 451, 455, 457, 465, 472, 475, 491, 498, 503, 516, 522, 530, 598, 615, 637, 647, 682, 705, 782, 828, 848], "highest_polar_longitudinal_frequency_cm-1": 833}, "ground_state": {"method": "r²SCAN", "program": "dft", "energy_above_hull_meV_per_atom": 0, "magnetic_order": "none"}, "notes_on_the_results": {"notes": ["The k-mesh may be coarse for the vibrations. It wasn't refined further, since a small error in their forces would change the static permittivity by under 4%.", "Of the 23.6 that the ions add to the mean permittivity, 3.88 comes from the vibration at 220 cm⁻¹ (kinetic energy 42% O, 40% Ca and 18% Ti), 3.62 from that at 241 cm⁻¹ (47% O, 41% Ti and 12% Ca) and 3.22 from that at 292 cm⁻¹ (64% O and 31% Ti). The lowest vibration that adds 0.1 or more is at 114 cm⁻¹ (56% Ti, 24% O and 20% Ca), and adds 0.48. The polar vibrations' mean frequency, weighted by what each adds and taken over inverse squares, is 233 cm⁻¹.", "The lowest optical vibration's kinetic energy is 42% O, 30% Ti and 27% Ca, and the highest one's 83% O and 17% Ti.", "The structure's symmetry forbids piezoelectricity."]}, "run_times": {"this_property": ["r²SCAN DFPT Γ-point phonons, permittivity and Born charges with their ground state (32 atoms, 24 k-points, further k-points of its own for the field's response): 92 s on 16 vCPUs (AMD EPYC)."]}}